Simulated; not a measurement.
{"formula": "Ni2Pt2Cu", "space_group": "Immm", "property": "relaxed structure and formation energy", "method": {"name": "r²SCAN", "program": "dft", "known_error": "On magnetic metals in our tests, it missed measured formation enthalpies by 0.08 eV per atom and volumes by 2% on average. Its competing phases and elements may have used any of our builds. Put on one zero, their energies agreed within 0.13 meV per atom in nine of ten, but about one magnetic run in fifty ended in another state."}, "notes": ["A learned potential took the relaxation's first steps, and DFT finished it. No distortion of lower symmetry was looked for, except any that an order of spins or orbitals brings, so the crystal may be unstable against one.", "The values with spin–orbit coupling rest on a further run, with no atom moved and the spins started along c. All the others leave it out.", "The hull is built from a list of measured and predicted phases of these elements, in the same method. Most of those were relaxed by a learned potential and then loosely by DFT, which in a few left the potential's cell as it was.", "In our tests the cohesive energies of 22 transition metals missed by 0.4 eV per atom on average, and a compound carries its elements' errors in proportion.", "The states at the Fermi level are averaged over about 0.1 eV.", "The formation energy is relative to ferromagnetic fcc Ni, fcc Pt and fcc Cu.", "Our list of phases has no other structure of this formula, so none was compared.", "r²SCAN can give a metal moments that are too large, or that the real one lacks, and can choose the wrong order."], "values": {"formation_energy_eV_per_atom": -0.042, "energy_above_hull_meV_per_atom": 94, "cohesive_energy_eV_per_atom": 4.95, "band_gap_eV": 0.0, "states_at_fermi_level_per_eV_per_atom": 0.75, "unenhanced_sommerfeld_coefficient_mJ_per_K2_per_mol_of_atoms": 1.76, "density_g_per_cm3": 14.66, "volume_Å3_per_atom": 12.94, "magnetic_order": "ferromagnetic", "kind_of_order_is_decided_in_this_method": true, "net_moment_μB_per_formula_unit": 2.08, "formation_energy_with_spin_orbit_eV_per_atom": -0.037, "band_gap_with_spin_orbit_eV": 0.0, "states_at_fermi_level_with_spin_orbit_per_eV_per_atom": 0.79, "dimensions_of_bonding": 3, "is_polar": false, "nearest_neighbours_Å": {"Ni–Ni": 2.48, "Pt–Cu": 2.51}, "neighbours": {"Ni": "3 Ni (1 at 2.48 and 2 at 2.67 Å), 4 Cu at 2.59 Å and 5 Pt (4 at 2.61 and 1 at 2.81 Å) [cuboctahedron]", "Pt": "1 Cu at 2.51 Å, 5 Ni (4 at 2.61 and 1 at 2.81 Å) and 6 Pt (2 at 2.67 and 4 at 2.75 Å) [cuboctahedron]", "Cu": "2 Pt at 2.51 Å, 8 Ni at 2.59 Å and 2 Cu at 2.67 Å [cuboctahedron]"}, "lowest_mixture_of_other_formulas": [{"formula": "PtCu", "space_group": "R-3m", "share_of_atoms": 0.4, "formation_energy_eV_per_atom": -0.184, "structure_is_from": "the Materials Project"}, {"formula": "Ni3Pt", "space_group": "Pm-3m", "share_of_atoms": 0.4, "formation_energy_eV_per_atom": -0.09, "structure_is_from": "the Materials Project"}, {"formula": "NiPt", "space_group": "P4/mmm", "share_of_atoms": 0.2, "formation_energy_eV_per_atom": -0.132, "structure_is_from": "the Materials Project"}], "energy_above_that_mixture_meV_per_atom": 94}, "structure": {"cell": {"a": 2.673, "b": 3.691, "c": 13.116}, "sites": [["Ni", "4i", 0, 0, 0.4056], ["Pt", "4i", 0, 0, 0.1911], ["Cu", "2a", 0, 0, 0]], "relaxed_in": "r²SCAN", "before_relaxation": {"source": "a calculated one from the Alexandria database", "space_group": "Immm", "cell": {"a": 2.689, "b": 3.701, "c": 13.301}, "sites": [["Ni", "4i", 0, 0, 0.4063], ["Pt", "4i", 0, 0, 0.1915], ["Cu", "2a", 0, 0, 0]]}}, "run_times": {"relaxation_and_ground_state": ["The learned potential PET-OMat, first guess at the structure, which DFT may not use (5 atoms): 10 s on 4 vCPUs (AMD EPYC).", "r²SCAN single point, 9 runs: from 10 s (5 atoms, 675 k-points, light settings) to 54 s (10 atoms, 384 k-points, spin-polarised, light settings) on 4 vCPUs (Intel Xeon), summing to 4.5 min.", "r²SCAN single point, 8 runs (spin-polarised): from 18 s (10 atoms, 480 k-points, light settings) to 72 s (20 atoms, 240 k-points, light settings) on 16 vCPUs (Intel Xeon), summing to 4.3 min.", "r²SCAN relaxation, 4 runs (spin-polarised): from 15 s (5 atoms, 560 k-points, 5 steps) to 38 s (10 atoms, 280 k-points, 5 steps) on 16 vCPUs (Intel Xeon), summing to 1.9 min.", "r²SCAN single point with band energies (5 atoms, 1,620 k-points, bands at 535 k-points, spin-polarised): 29 s on 16 vCPUs (Intel Xeon).", "r²SCAN single point with density of states (5 atoms, 384 k-points, 3,072-point k-mesh for the density of states, spin-polarised): 19 s on 16 vCPUs (Intel Xeon).", "r²SCAN+SOC single point with density of states (5 atoms, 384 k-points, 3,072-point k-mesh for the density of states): 54 s on 16 vCPUs (Intel Xeon).", "Together these used 2.4 vCPU-hours."]}}